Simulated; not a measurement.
{"formula": "Ca5Ga6O14", "space_group": "Cmc2_1", "property": "surface energy and band edges", "of": {"face": "(1 1 0)", "termination": "half a plane of Ga2O4, with Ca at 0.32 Å, CaO at 0.47 Å, O at 1.17 Å, Ga at 1.27 Å, 2 O at 1.53 Å, Ga at 1.69 Å, O at 1.90 Å, CaO at 2.04 Å, GaO2 at 2.39 Å, Ca at 2.62 Å, Ga at 2.83 Å, O at 3.10 Å, O at 3.50 Å, Ca at 3.80 Å and Ga2O3 at 3.99 Å beneath it as cut"}, "method": {"name": "r²SCAN on a slab", "program": "dft"}, "notes": ["Those differ slightly, which adds to the error of any difference between the runs, and can by itself fail a check.", "The cut leaves half of one plane on each side, and a face that ends in a whole plane can have very different values.", "The cut breaks 9.5 Ca–O (2.31 to 2.53 Å) and 4.7 Ga–O (1.87 Å) bonds per nm², for the two new faces together.", "The slab is bare and stoichiometric. A learned potential (PET-OMat) chose its cut and starting positions, from which r²SCAN relaxed it, with its middle held.", "The remaining notes are on the crystal's structure and ground state.", "The gap in r²SCAN is typically 20 to 30% too narrow, by our tests."], "caution": "Some of these results are doubtful; see the notes after them.", "values": {"surface_energy_J_per_m2": null, "ionisation_energy_eV": null, "electron_affinity_eV": null}, "structure": {"cell": {"a": 11.49, "b": 11.269, "c": 10.473}, "sites": [["Ca", "4a", 0, 0.0268, 0], ["Ca", "8b", 0.1427, 0.316, 0.0452], ["Ca", "8b", 0.1586, 0.3999, 0.4974], ["Ga", "4a", 0, 0.1997, 0.3049], ["Ga", "4a", 0, 0.4997, 0.2799], ["Ga", "8b", 0.1437, 0.1453, 0.7371], ["Ga", "8b", 0.244, 0.097, 0.2687], ["O", "4a", 0, 0.1129, 0.6723], ["O", "4a", 0, 0.2005, 0.1314], ["O", "4a", 0, 0.3534, 0.3672], ["O", "4a", 0, 0.4884, 0.1082], ["O", "8b", 0.1253, 0.1245, 0.3794], ["O", "8b", 0.1263, 0.4342, 0.8665], ["O", "8b", 0.1608, 0.1494, 0.9096], ["O", "8b", 0.2138, 0.2781, 0.6626], ["O", "8b", 0.2346, 0.028, 0.654]], "relaxed_in": "r²SCAN", "starting_structure": "a calculated one from the Materials Project", "slab": {"atoms": 150, "thickness_A": 24.1, "surface_cell": {"a": 8.05, "b": 10.47, "gamma": 90.0}}}, "ground_state": {"method": "r²SCAN", "program": "dft", "energy_above_hull_meV_per_atom": 2, "magnetic_order": "none"}, "notes_on_the_results": {"notes": ["More than 3.5 Å below the face, neighbouring atoms move 0.5 Å against each other as the slab relaxes, so it may no longer be a piece of this crystal. So its figures are unreliable, and none is given as a value."], "on_the_method": {"known_error": "None applies, since it gives no value."}}, "run_times": {"this_property": ["The learned potential PET-OMat, first guess at the structure, which DFT may not use (50 atoms): 13 s on 4 vCPUs (Intel Xeon).", "The learned potential PET-OMat, screening and relaxations of candidate slabs, 6 runs: from 2.5 min (at most 128 atoms, 1 face) to 19 min (at most 200 atoms, 8 faces) on 16 vCPUs (AMD EPYC), summing to 47 min.", "r²SCAN relaxation in a fixed cell, 6 runs (4 k-points, cell with vacuum): from 46 s (100 atoms, 6 steps) to 2.5 min (150 atoms, 6 steps) on 16 vCPUs (AMD EPYC), summing to 9.0 min.", "r²SCAN single point, 13 runs: from 16 s (50 atoms, 3×3×3 k-mesh) to 1.7 min (150 atoms, 6 k-points, cell with vacuum) on 16 vCPUs (AMD EPYC), summing to 14 min.", "r²SCAN single point, 3 runs (50 atoms): from 35 s (18 k-points) to 49 s (20 k-points) on 4 vCPUs (AMD EPYC), summing to 2.1 min.", "r²SCAN single point with band energies, 3 runs (150 atoms, cell with vacuum): from 3.4 min (4 k-points, bands at 12 k-points) to 6.2 min (6 k-points, bands at 14 k-points) on 16 vCPUs (AMD EPYC), summing to 14 min.", "r²SCAN single point with band energies, 2 runs (50 atoms, bands at 1 k-point): 26 s (8 k-points) and 38 s (16 k-points) on 4 vCPUs (AMD EPYC).", "r²SCAN single point, 2 runs (100 atoms, cell with vacuum): 3.8 min (9 k-points) and 13 min (49 k-points) on 16 vCPUs (AMD EPYC).", "HSE06 single point with band energies (50 atoms, 8 k-points, bands at 1 k-point): 81 s on 16 vCPUs (AMD EPYC).", "HSE06 single point, 2 runs (100 atoms, 4 k-points, cell with vacuum): 89 min each on 32 vCPUs.", "Together these used 122 vCPU-hours.", "These runs were for 5 cuts of its faces together."]}}